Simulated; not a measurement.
{"formula": "InTi3S6", "space_group": "P-3m1", "property": "relaxed structure and formation energy", "method": {"name": "r²SCAN+rVV10", "program": "dft", "known_error": "On layered crystals in our tests, it missed measured formation enthalpies by 0.08 eV per atom and volumes by 1.9% on average. Its competing phases and elements may have used any of our builds. Put on one zero, their energies agreed within 0.13 meV per atom in nine of ten, but about one magnetic run in fifty ended in another state."}, "notes": ["The hull is built from a list of measured and predicted phases of these elements, in the same method. Most of those were relaxed by a learned potential and then loosely by DFT, which in a few left the potential's cell as it was.", "In our tests the cohesive energies of 22 transition metals missed by 0.4 eV per atom on average, and a compound carries its elements' errors in proportion.", "The states at the Fermi level are averaged over about 0.1 eV.", "A label such as Ti1 counts that element's sites, in the structure's order."], "caution": "Some of these results are doubtful; see the notes after them.", "structure": {"cell": {"a": 3.404, "c": 19.628}, "sites": [["In", "1a", 0, 0, 0], ["Ti", "1b", 0, 0, 0.5], ["Ti", "2c", 0, 0, 0.2093], ["S", "2d", "1/3", "2/3", 0.1348], ["S", "2d", "1/3", "2/3", 0.4282], ["S", "2d", "1/3", "2/3", 0.7201]], "relaxed_in": "r²SCAN+rVV10", "before_relaxation": {"source": "a calculated one, made by putting other elements into a structure from the Materials Project or the Crystallography Open Database and relaxing it with the learned potential PET-OMat", "space_group": "P-3m1", "cell": {"a": 3.418, "c": 22.566}, "sites": [["In", "1a", 0, 0, 0], ["Ti", "1b", 0, 0, 0.5], ["Ti", "2c", 0, 0, 0.1803], ["S", "2d", "1/3", "2/3", 0.1148], ["S", "2d", "1/3", "2/3", 0.437], ["S", "2d", "1/3", "2/3", 0.7579]]}}, "values": {"formation_energy_eV_per_atom": -1.383, "energy_above_hull_meV_per_atom": 62, "cohesive_energy_eV_per_atom": 4.97, "band_gap_eV": 0.0, "states_at_fermi_level_per_eV_per_atom": 0.31, "unenhanced_sommerfeld_coefficient_mJ_per_K2_per_mol_of_atoms": 0.73, "density_g_per_cm3": 3.8, "volume_Å3_per_atom": 19.69, "magnetic_order": "none", "dimensions_of_bonding": 2, "is_polar": false, "nearest_neighbours_Å": {"Ti–S": 2.4, "In–S": 3.3}, "neighbours": {"In": "6 S at 3.30 Å and 6 In at 3.40 Å", "Ti1": "6 S at 2.42 Å [TiS₆ octahedron]", "Ti2": "6 S (3 at 2.40 and 3 at 2.45 Å) [TiS₆ octahedron]", "S1": "3 Ti at 2.45 Å and 3 In at 3.30 Å", "S2": "3 Ti at 2.42 Å", "S3": "3 Ti at 2.40 Å"}, "shortest_distances_of_other_pairs_Å": {"Ti–Ti": 3.4}, "lowest_mixture_of_other_formulas": [{"formula": "Ti2S3", "space_group": "Cc", "share_of_atoms": 0.75, "formation_energy_eV_per_atom": -1.67, "structure_is_by_analogy": true}, {"formula": "In2S3", "space_group": "I4_1/amd", "share_of_atoms": 0.25, "formation_energy_eV_per_atom": -0.772, "structure_is_from": "the Materials Project"}], "energy_above_that_mixture_meV_per_atom": 62}, "notes_on_the_results": {"notes": ["DFT reaches this structure both by itself and after a learned potential has taken the relaxation's first steps. No distortion of lower symmetry was looked for, except any that an order of spins or orbitals brings, so the crystal may be unstable against one.", "The crystal's relaxation moved far from the starting structure.", "Through its 6 S, In shares faces with 2 Ti, edges with 6 In, and corners with 12 Ti. Through its 6 S, Ti1 shares edges with 6 Ti. Through its 6 S, Ti2 shares a face with 1 In, edges with 6 Ti, and corners with 6 In.", "The strongest bonds, judged by their lengths, form layers, and the shortest contact between those is S–S at 3.51 Å.", "The formation energy is relative to fcc In, ω-Ti (lower in r²SCAN+rVV10 than its usual form) and orthorhombic S₈.", "Another structure of this formula, one from OQMD in space group R-3, lies 1 meV per atom above the crystal, which counts as a tie, and its volume is about 14% larger.", "No lower state came from starting with parallel spins."]}, "run_times": {"relaxation_and_ground_state": ["r²SCAN+rVV10 single point, 5 runs (10 atoms): from 9 s (200 k-points, light settings) to 12 s (200 k-points, spin-polarised, light settings) on 4 vCPUs (AMD EPYC), summing to 55 s.", "r²SCAN+rVV10 relaxation, 4 runs (10 atoms): from 4 s (144 k-points, 2 steps) to 10 s (144 k-points, 8 steps) on 16 vCPUs (AMD EPYC), summing to 28 s.", "r²SCAN+rVV10 single point with band energies (10 atoms, 288 k-points, bands at 168 k-points): 9 s on 16 vCPUs (AMD EPYC).", "Together these used 14 vCPU-minutes."]}}